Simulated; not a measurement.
{"series": "A molecule breaks one of a surface atom's bonds (the etchant: HCl; the proton's relay: none; the surface: Si₀.₅Ge₀.₅(100)-(2×1), with one Cl on each dimer atom; the site: 2; the atom's end groups at first: Cl; the kind of bond: one to the solid; the earlier steps' gas: HCl)", "what_changes": "the number of earlier steps on that atom, and where an atom has unlike bonds the one that breaks", "about": "These values are gathered from the members' own records, and the series may have further members that aren't given here. A pair of members is compared in the methods that have both. The methods disagree on it if two put it in opposite orders, each by more than any stated margin, and it's otherwise too close to tell if one is within that margin. Signs are counted likewise. A percentage is null where the mean size is within the margin. Agreement between methods doesn't show that they're right.", "quantities": [{"quantity": "the barrier from the lowest earlier minimum on the surface to the saddle, in eV", "methods_and_checks": [{"for": ["0, (*Si)₂(*SiCl)GeCl, bond to *Si (a back bond)"], "about": "Plane-wave PAW DFT on slabs in VASP 6.6.1, with no zero-point terms. A learned potential proposed the structures, r²SCAN+rVV10 converged them, and any other method is a single point on those. Where 17 saddles from the same search were set against experiments, mostly for small molecules on silicon and metals, r²SCAN+rVV10's energy from the gas was off by 0.38 eV on average (70% of their mean size), and too low in 16. Against seven measured activation energies of eliminations from silanes, halodisilanes and germanes in the gas, r²SCAN+rVV10 with zero-point terms was off by 0.18 eV on average (8%), and missed our mark on the changes between like reactions (0.28 eV off, or about 100% of their mean size). On those molecules ωB97M-V (7%) and CCSD(T) (5%) met our marks. The highest step of one atom's removal didn't predict the measured activation energies of eight whole etches of Si and SiO₂, and missed our mark. Three of those, all by halogens or their atoms, had a stage for which no path to a stable product was found, and the other five were off by 0.8 eV on average (about 80%). These checks, and any counts of repeated searches, are from calculations in our DFT code, another code. The quickest 26 of 28 steps that were searched afresh in both codes had the same sort of outcome, though in one a search found only a part of the path. Their r²SCAN+rVV10 barriers and other energies differed by a mean 0.018 eV (under 2%), and by at most 0.05 eV but for two reaction energies (0.13 and 0.28 eV), whose searches probably found different products. The other 2 weren't compared. RPBE has no dispersion term, so can put a state that dispersion binds, as it does a large adsorbed molecule, far too high. The methods' agreement is therefore also counted without it."}, {"for": ["1, (*Si)₂GeCl₂, bond to *Si (a back bond)"], "about": "Plane-wave PAW DFT on slabs in VASP 6.6.1, with no zero-point terms. A learned potential proposed the structures, r²SCAN+rVV10 converged them, and any other method is a single point on those. Where 17 saddles from the same search were set against experiments, mostly for small molecules on silicon and metals, r²SCAN+rVV10's energy from the gas was off by 0.38 eV on average (70% of their mean size), and too low in 16. Against seven measured activation energies of eliminations from silanes, halodisilanes and germanes in the gas, r²SCAN+rVV10 with zero-point terms was off by 0.18 eV on average (8%), and missed our mark on the changes between like reactions (0.28 eV off, or about 100% of their mean size). On those molecules ωB97M-V (7%) and CCSD(T) (5%) met our marks. The highest step of one atom's removal didn't predict the measured activation energies of eight whole etches of Si and SiO₂, and missed our mark. Three of those, all by halogens or their atoms, had a stage for which no path to a stable product was found, and the other five were off by 0.8 eV on average (about 80%). These checks, and any counts of repeated searches, are from calculations in our DFT code, another code. The quickest 26 of 28 steps that were searched afresh in both codes had the same sort of outcome, though in one a search found only a part of the path. Their r²SCAN+rVV10 barriers and other energies differed by a mean 0.018 eV (under 2%), and by at most 0.05 eV but for two reaction energies (0.13 and 0.28 eV), whose searches probably found different products. The other 2 weren't compared. RPBE has no dispersion term, so can put a state that dispersion binds, as it does a large adsorbed molecule, far too high. The methods' agreement is therefore also counted without it. A value “on a cluster” is a hybrid's on the slab, corrected to the named method on a cluster that is cut from it, and so isn't independent of that hybrid's."}]}, {"quantity": "the largest rise on the whole way from the reactants to the products, any desorption included, in eV", "methods_and_checks": [{"for": ["0, (*Si)₂(*SiCl)GeCl, bond to *Si (a back bond)"], "about": "Plane-wave PAW DFT on slabs in VASP 6.6.1, with no zero-point terms. A learned potential proposed the structures, r²SCAN+rVV10 converged them, and any other method is a single point on those. Where 17 saddles from the same search were set against experiments, mostly for small molecules on silicon and metals, r²SCAN+rVV10's energy from the gas was off by 0.38 eV on average (70% of their mean size), and too low in 16. Against seven measured activation energies of eliminations from silanes, halodisilanes and germanes in the gas, r²SCAN+rVV10 with zero-point terms was off by 0.18 eV on average (8%), and missed our mark on the changes between like reactions (0.28 eV off, or about 100% of their mean size). On those molecules ωB97M-V (7%) and CCSD(T) (5%) met our marks. The highest step of one atom's removal didn't predict the measured activation energies of eight whole etches of Si and SiO₂, and missed our mark. Three of those, all by halogens or their atoms, had a stage for which no path to a stable product was found, and the other five were off by 0.8 eV on average (about 80%). These checks, and any counts of repeated searches, are from calculations in our DFT code, another code. The quickest 26 of 28 steps that were searched afresh in both codes had the same sort of outcome, though in one a search found only a part of the path. Their r²SCAN+rVV10 barriers and other energies differed by a mean 0.018 eV (under 2%), and by at most 0.05 eV but for two reaction energies (0.13 and 0.28 eV), whose searches probably found different products. The other 2 weren't compared. RPBE has no dispersion term, so can put a state that dispersion binds, as it does a large adsorbed molecule, far too high. The methods' agreement is therefore also counted without it."}, {"for": ["1, (*Si)₂GeCl₂, bond to *Si (a back bond)"], "about": "Plane-wave PAW DFT on slabs in VASP 6.6.1, with no zero-point terms. A learned potential proposed the structures, r²SCAN+rVV10 converged them, and any other method is a single point on those. Where 17 saddles from the same search were set against experiments, mostly for small molecules on silicon and metals, r²SCAN+rVV10's energy from the gas was off by 0.38 eV on average (70% of their mean size), and too low in 16. Against seven measured activation energies of eliminations from silanes, halodisilanes and germanes in the gas, r²SCAN+rVV10 with zero-point terms was off by 0.18 eV on average (8%), and missed our mark on the changes between like reactions (0.28 eV off, or about 100% of their mean size). On those molecules ωB97M-V (7%) and CCSD(T) (5%) met our marks. The highest step of one atom's removal didn't predict the measured activation energies of eight whole etches of Si and SiO₂, and missed our mark. Three of those, all by halogens or their atoms, had a stage for which no path to a stable product was found, and the other five were off by 0.8 eV on average (about 80%). These checks, and any counts of repeated searches, are from calculations in our DFT code, another code. The quickest 26 of 28 steps that were searched afresh in both codes had the same sort of outcome, though in one a search found only a part of the path. Their r²SCAN+rVV10 barriers and other energies differed by a mean 0.018 eV (under 2%), and by at most 0.05 eV but for two reaction energies (0.13 and 0.28 eV), whose searches probably found different products. The other 2 weren't compared. RPBE has no dispersion term, so can put a state that dispersion binds, as it does a large adsorbed molecule, far too high. The methods' agreement is therefore also counted without it. A value “on a cluster” is a hybrid's on the slab, corrected to the named method on a cluster that is cut from it, and so isn't independent of that hybrid's."}]}, {"quantity": "the saddle's energy from the gas, in eV", "methods_and_checks": [{"for": ["0, (*Si)₂(*SiCl)GeCl, bond to *Si (a back bond)"], "about": "Plane-wave PAW DFT on slabs in VASP 6.6.1, with no zero-point terms. A learned potential proposed the structures, r²SCAN+rVV10 converged them, and any other method is a single point on those. Where 17 saddles from the same search were set against experiments, mostly for small molecules on silicon and metals, r²SCAN+rVV10's energy from the gas was off by 0.38 eV on average (70% of their mean size), and too low in 16. Against seven measured activation energies of eliminations from silanes, halodisilanes and germanes in the gas, r²SCAN+rVV10 with zero-point terms was off by 0.18 eV on average (8%), and missed our mark on the changes between like reactions (0.28 eV off, or about 100% of their mean size). On those molecules ωB97M-V (7%) and CCSD(T) (5%) met our marks. The highest step of one atom's removal didn't predict the measured activation energies of eight whole etches of Si and SiO₂, and missed our mark. Three of those, all by halogens or their atoms, had a stage for which no path to a stable product was found, and the other five were off by 0.8 eV on average (about 80%). These checks, and any counts of repeated searches, are from calculations in our DFT code, another code. The quickest 26 of 28 steps that were searched afresh in both codes had the same sort of outcome, though in one a search found only a part of the path. Their r²SCAN+rVV10 barriers and other energies differed by a mean 0.018 eV (under 2%), and by at most 0.05 eV but for two reaction energies (0.13 and 0.28 eV), whose searches probably found different products. The other 2 weren't compared. RPBE has no dispersion term, so can put a state that dispersion binds, as it does a large adsorbed molecule, far too high. The methods' agreement is therefore also counted without it."}, {"for": ["1, (*Si)₂GeCl₂, bond to *Si (a back bond)"], "about": "Plane-wave PAW DFT on slabs in VASP 6.6.1, with no zero-point terms. A learned potential proposed the structures, r²SCAN+rVV10 converged them, and any other method is a single point on those. Where 17 saddles from the same search were set against experiments, mostly for small molecules on silicon and metals, r²SCAN+rVV10's energy from the gas was off by 0.38 eV on average (70% of their mean size), and too low in 16. Against seven measured activation energies of eliminations from silanes, halodisilanes and germanes in the gas, r²SCAN+rVV10 with zero-point terms was off by 0.18 eV on average (8%), and missed our mark on the changes between like reactions (0.28 eV off, or about 100% of their mean size). On those molecules ωB97M-V (7%) and CCSD(T) (5%) met our marks. The highest step of one atom's removal didn't predict the measured activation energies of eight whole etches of Si and SiO₂, and missed our mark. Three of those, all by halogens or their atoms, had a stage for which no path to a stable product was found, and the other five were off by 0.8 eV on average (about 80%). These checks, and any counts of repeated searches, are from calculations in our DFT code, another code. The quickest 26 of 28 steps that were searched afresh in both codes had the same sort of outcome, though in one a search found only a part of the path. Their r²SCAN+rVV10 barriers and other energies differed by a mean 0.018 eV (under 2%), and by at most 0.05 eV but for two reaction energies (0.13 and 0.28 eV), whose searches probably found different products. The other 2 weren't compared. RPBE has no dispersion term, so can put a state that dispersion binds, as it does a large adsorbed molecule, far too high. The methods' agreement is therefore also counted without it. A value “on a cluster” is a hybrid's on the slab, corrected to the named method on a cluster that is cut from it, and so isn't independent of that hybrid's."}]}, {"quantity": "the adsorption energy, in eV", "methods_and_checks": [{"for": ["0, (*Si)₂(*SiCl)GeCl, bond to *Si (a back bond)"], "about": "Plane-wave PAW DFT on slabs in VASP 6.6.1, with no zero-point terms. A learned potential proposed the structures, r²SCAN+rVV10 converged them, and any other method is a single point on those. Where 17 saddles from the same search were set against experiments, mostly for small molecules on silicon and metals, r²SCAN+rVV10's energy from the gas was off by 0.38 eV on average (70% of their mean size), and too low in 16. Against seven measured activation energies of eliminations from silanes, halodisilanes and germanes in the gas, r²SCAN+rVV10 with zero-point terms was off by 0.18 eV on average (8%), and missed our mark on the changes between like reactions (0.28 eV off, or about 100% of their mean size). On those molecules ωB97M-V (7%) and CCSD(T) (5%) met our marks. The highest step of one atom's removal didn't predict the measured activation energies of eight whole etches of Si and SiO₂, and missed our mark. Three of those, all by halogens or their atoms, had a stage for which no path to a stable product was found, and the other five were off by 0.8 eV on average (about 80%). These checks, and any counts of repeated searches, are from calculations in our DFT code, another code. The quickest 26 of 28 steps that were searched afresh in both codes had the same sort of outcome, though in one a search found only a part of the path. Their r²SCAN+rVV10 barriers and other energies differed by a mean 0.018 eV (under 2%), and by at most 0.05 eV but for two reaction energies (0.13 and 0.28 eV), whose searches probably found different products. The other 2 weren't compared. RPBE has no dispersion term, so can put a state that dispersion binds, as it does a large adsorbed molecule, far too high. The methods' agreement is therefore also counted without it."}, {"for": ["1, (*Si)₂GeCl₂, bond to *Si (a back bond)"], "about": "Plane-wave PAW DFT on slabs in VASP 6.6.1, with no zero-point terms. A learned potential proposed the structures, r²SCAN+rVV10 converged them, and any other method is a single point on those. Where 17 saddles from the same search were set against experiments, mostly for small molecules on silicon and metals, r²SCAN+rVV10's energy from the gas was off by 0.38 eV on average (70% of their mean size), and too low in 16. Against seven measured activation energies of eliminations from silanes, halodisilanes and germanes in the gas, r²SCAN+rVV10 with zero-point terms was off by 0.18 eV on average (8%), and missed our mark on the changes between like reactions (0.28 eV off, or about 100% of their mean size). On those molecules ωB97M-V (7%) and CCSD(T) (5%) met our marks. The highest step of one atom's removal didn't predict the measured activation energies of eight whole etches of Si and SiO₂, and missed our mark. Three of those, all by halogens or their atoms, had a stage for which no path to a stable product was found, and the other five were off by 0.8 eV on average (about 80%). These checks, and any counts of repeated searches, are from calculations in our DFT code, another code. The quickest 26 of 28 steps that were searched afresh in both codes had the same sort of outcome, though in one a search found only a part of the path. Their r²SCAN+rVV10 barriers and other energies differed by a mean 0.018 eV (under 2%), and by at most 0.05 eV but for two reaction energies (0.13 and 0.28 eV), whose searches probably found different products. The other 2 weren't compared. RPBE has no dispersion term, so can put a state that dispersion binds, as it does a large adsorbed molecule, far too high. The methods' agreement is therefore also counted without it. A value “on a cluster” is a hybrid's on the slab, corrected to the named method on a cluster that is cut from it, and so isn't independent of that hybrid's."}]}, {"quantity": "the reaction energy, in eV", "methods_and_checks": [{"for": ["0, (*Si)₂(*SiCl)GeCl, bond to *Si (a back bond)"], "about": "Plane-wave PAW DFT on slabs in VASP 6.6.1, with no zero-point terms. A learned potential proposed the structures, r²SCAN+rVV10 converged them, and any other method is a single point on those. Where 17 saddles from the same search were set against experiments, mostly for small molecules on silicon and metals, r²SCAN+rVV10's energy from the gas was off by 0.38 eV on average (70% of their mean size), and too low in 16. Against seven measured activation energies of eliminations from silanes, halodisilanes and germanes in the gas, r²SCAN+rVV10 with zero-point terms was off by 0.18 eV on average (8%), and missed our mark on the changes between like reactions (0.28 eV off, or about 100% of their mean size). On those molecules ωB97M-V (7%) and CCSD(T) (5%) met our marks. The highest step of one atom's removal didn't predict the measured activation energies of eight whole etches of Si and SiO₂, and missed our mark. Three of those, all by halogens or their atoms, had a stage for which no path to a stable product was found, and the other five were off by 0.8 eV on average (about 80%). These checks, and any counts of repeated searches, are from calculations in our DFT code, another code. The quickest 26 of 28 steps that were searched afresh in both codes had the same sort of outcome, though in one a search found only a part of the path. Their r²SCAN+rVV10 barriers and other energies differed by a mean 0.018 eV (under 2%), and by at most 0.05 eV but for two reaction energies (0.13 and 0.28 eV), whose searches probably found different products. The other 2 weren't compared. RPBE has no dispersion term, so can put a state that dispersion binds, as it does a large adsorbed molecule, far too high. The methods' agreement is therefore also counted without it."}, {"for": ["1, (*Si)₂GeCl₂, bond to *Si (a back bond)"], "about": "Plane-wave PAW DFT on slabs in VASP 6.6.1, with no zero-point terms. A learned potential proposed the structures, r²SCAN+rVV10 converged them, and any other method is a single point on those. Where 17 saddles from the same search were set against experiments, mostly for small molecules on silicon and metals, r²SCAN+rVV10's energy from the gas was off by 0.38 eV on average (70% of their mean size), and too low in 16. Against seven measured activation energies of eliminations from silanes, halodisilanes and germanes in the gas, r²SCAN+rVV10 with zero-point terms was off by 0.18 eV on average (8%), and missed our mark on the changes between like reactions (0.28 eV off, or about 100% of their mean size). On those molecules ωB97M-V (7%) and CCSD(T) (5%) met our marks. The highest step of one atom's removal didn't predict the measured activation energies of eight whole etches of Si and SiO₂, and missed our mark. Three of those, all by halogens or their atoms, had a stage for which no path to a stable product was found, and the other five were off by 0.8 eV on average (about 80%). These checks, and any counts of repeated searches, are from calculations in our DFT code, another code. The quickest 26 of 28 steps that were searched afresh in both codes had the same sort of outcome, though in one a search found only a part of the path. Their r²SCAN+rVV10 barriers and other energies differed by a mean 0.018 eV (under 2%), and by at most 0.05 eV but for two reaction energies (0.13 and 0.28 eV), whose searches probably found different products. The other 2 weren't compared. RPBE has no dispersion term, so can put a state that dispersion binds, as it does a large adsorbed molecule, far too high. The methods' agreement is therefore also counted without it. A value “on a cluster” is a hybrid's on the slab, corrected to the named method on a cluster that is cut from it, and so isn't independent of that hybrid's."}], "members": [{"member": "0, (*Si)₂(*SiCl)GeCl, bond to *Si (a back bond)", "note": "Its own record lists a doubt. It's to the lowest product found, which is at another bond or site than the path. The path's own is +0.39 eV in r²SCAN+rVV10.", "r²SCAN+rVV10": 0.27, "HSE06-D3(BJ)": 0.36, "rev-vdW-DF2": 0.24, "RPBE": 1.03}, {"member": "1, (*Si)₂GeCl₂, bond to *Si (a back bond)", "note": "Its own record lists a doubt. Its layer is crowded, and the value includes that strain or its relief. This value counts from a form of the surface 0.30 eV below the prepared one in r²SCAN+rVV10. In that form Si53's Cl and H have traded places, and the value includes their changing back. ", "r²SCAN+rVV10": -0.13, "HSE06-D3(BJ)": 0.0, "rev-vdW-DF2": -0.09, "RPBE": 0.52}], "agreement": {"margin": 0.03, "all methods but RPBE": {"on_each_member's_sign": {"agree": 1, "disagree": 0, "too_close_to_tell": 1}, "on_each_pair's_order": {"agree": 1, "disagree": 0}}, "all methods": {"on_each_member's_sign": {"agree": 1, "disagree": 1}, "on_each_pair's_order": {"agree": 1, "disagree": 0}}, "HSE06-D3(BJ) against r²SCAN+rVV10": {"on_each_member's_sign": {"agree": 1, "disagree": 0, "too_close_to_tell": 1}, "on_each_pair's_order": {"agree": 1, "disagree": 0}, "mean_difference": 0.11, "mean_absolute_difference_as_percent_of_the_mean_size": 55.0, "mean_absolute_difference_in_changes_between_members_as_percent_of_their_mean_size": 10.0}, "rev-vdW-DF2 against r²SCAN+rVV10": {"on_each_member's_sign": {"agree": 2, "disagree": 0}, "on_each_pair's_order": {"agree": 1, "disagree": 0}, "mean_difference": 0.005, "mean_absolute_difference_as_percent_of_the_mean_size": 17.5, "mean_absolute_difference_in_changes_between_members_as_percent_of_their_mean_size": 17.5}, "RPBE against r²SCAN+rVV10": {"on_each_member's_sign": {"agree": 1, "disagree": 1}, "on_each_pair's_order": {"agree": 1, "disagree": 0}, "mean_difference": 0.705, "mean_absolute_difference_as_percent_of_the_mean_size": 352.5, "mean_absolute_difference_in_changes_between_members_as_percent_of_their_mean_size": 27.5}}}]}